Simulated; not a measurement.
{"formula": "CaPbO3", "space_group": "Pnma", "property": "dielectric response", "method": {"name": "r²SCAN perturbation theory, at 0 K", "program": "dft", "known_error": "In our tests of r²SCAN on salts of Pb or Bi, without spin–orbit coupling, no electronic permittivity under 10 was compared with a measurement."}, "notes": ["The indices and the reflectance, at normal incidence, hold well below the gap and above the vibrations, and the polarisability is by Clausius and Mossotti's relation. A single permittivity is a mean over directions, and the single index and the reflectance follow from the mean electronic permittivity. The principal indices are listed lowest first, and the birefringence is their spread.", "Tensors have x along a and y in the plane of a and b, and a Born tensor is that of the atom at its site's listed position, with a row for each direction of the field. An element's sites are numbered in the structure's order.", "The listed frequencies are harmonic, at Γ and transverse, with each degenerate set given once, and a negative one is imaginary. Stability away from Γ wasn't calculated.", "The remaining notes are on the crystal's structure and ground state.", "A real form can lie above another if it is made at high pressure or temperature. DFT can also misrank two forms, as r²SCAN puts rutile above anatase, and hcp Co above bcc.", "The gap in r²SCAN is typically 20 to 30% too narrow, by our tests."], "caution": "Some of these results are doubtful; see the notes after them.", "structure": {"cell": {"a": 5.91, "b": 8.172, "c": 5.664}, "sites": [["Ca", "4c", 0.0607, 0.25, 0.4819], ["Pb", "4a", 0, 0, 0], ["O", "4c", 0.4406, 0.25, 0.6267], ["O", "8d", 0.1953, 0.5666, 0.6904]], "relaxed_in": "r²SCAN", "starting_structure": "a calculated one from the Materials Project"}, "values": {"static_permittivity": null, "electronic_permittivity": 5.42, "ionic_permittivity": null, "refractive_index": 2.33, "principal_refractive_indices": [2.306, 2.328, 2.351], "birefringence": 0.045, "reflectance_below_the_gap": 0.159, "electronic_polarisability_Å3_per_formula_unit": 9.73, "static_permittivity_tensor": null, "electronic_permittivity_tensor": [[5.53, 0, 0], [0, 5.42, 0], [0, 0, 5.32]], "born_charges_e": [{"site": "Ca", "mean": 2.43, "tensor": [[2.52, 0, 0.4], [0, 2.32, 0], [0.08, 0, 2.45]]}, {"site": "Pb", "mean": 4.54, "tensor": [[4.69, 0.07, -0.62], [-0.31, 4.46, -0.83], [0.49, 0.92, 4.48]]}, {"site": "O1", "mean": -2.32, "tensor": [[-1.79, 0, -0.28], [0, -3.08, 0], [-0.06, 0, -2.1]]}, {"site": "O2", "mean": -2.33, "tensor": [[-2.71, 0.19, 0.66], [0.18, -1.85, 0.06], [0.65, 0.03, -2.42]]}], "infrared_active_frequencies_cm-1": [-15, 95, 98, 114, 145, 150, 152, 159, 182, 203, 209, 214, 273, 281, 283, 321, 342, 371, 382, 413, 443, 498, 511, 522, 552], "permittivity_that_each_adds": null, "other_optical_frequencies_cm-1": [41, 91, 110, 110, 117, 137, 161, 170, 172, 186, 204, 214, 253, 259, 264, 275, 316, 319, 340, 361, 367, 370, 370, 398, 403, 418, 438, 479, 534, 564, 597, 601], "highest_polar_longitudinal_frequency_cm-1": 623}, "ground_state": {"method": "r²SCAN", "program": "dft", "energy_above_hull_meV_per_atom": 17, "magnetic_order": "none"}, "notes_on_the_results": {"notes": ["The least direct gap is only 1.22 eV in r²SCAN, whose gaps are usually too narrow, and spin–orbit coupling is left out, so the electronic permittivity and the figures that follow from it may be far off.", "The static permittivity is too unsure to count as a result. A polar vibration, at 15i cm⁻¹, is too near zero to tell whether the crystal would distort, since for such a vibration a real frequency under 31 cm⁻¹ can't be told from an imaginary one. From the electrons and the real vibrations alone, the static permittivity would be 18.5 along a, 17.0 along b and 19.1 along c, with a mean of 18.2. That leaves out a polar vibration that came out imaginary or at zero, so a real crystal's value may be far higher for a field along that vibration's dipole.", "The lowest optical vibration's kinetic energy is 68% O, 16% Pb and 16% Ca, and the highest one's 100% O.", "By site, the lowest vibration's kinetic energy is 67% O2, 16% Pb and 16% Ca.", "The structure's symmetry forbids piezoelectricity.", "The remaining notes are on the crystal's structure and ground state.", "The crystal lies 17 meV per atom above another structure of this formula, one from OQMD in space group R-3."]}, "run_times": {"this_property": ["r²SCAN DFPT Γ-point phonons, permittivity and Born charges with their ground state (20 atoms, 90 k-points, further k-points of its own for the field's response): 73 s on 16 vCPUs (AMD EPYC).", "r²SCAN DFPT Γ-point phonons with their ground state (20 atoms, 336 k-points): 1.7 min on 16 vCPUs (AMD EPYC).", "Together these used 47 vCPU-minutes."]}}